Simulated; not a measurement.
{"formula": "FeCoAl12", "space_group": "Amm2", "property": "vacancy", "of": {"defect": "Al vacancy", "site": ["Al", "4c", 0.3481, 0, 0.392], "charge": 0}, "method": {"name": "r²SCAN supercell, relaxed in a fixed cell", "program": "dft", "known_error": "In 25 pure metals the vacancy's energy was 0.3 eV from the measured one on average and up to 1.1 eV off; no alloy or metallic compound was checked, and of magnetic compounds only two oxides, whose O vacancies were 0.3 and 0.9 eV too high."}, "notes": ["It is in a supercell of 56 atoms that repeats every 9.8 Å.", "An element's sites are numbered in the order in which the structure lists them.", "The remaining notes are on the crystal's structure and ground state.", "r²SCAN puts the magnetic metals Cr, Fe and Co too low in energy beside many of their compounds, so one that has been made can seem unstable, most of all where that element is among its competing phases."], "caution": "Some of these results are doubtful; see the notes after them.", "values": {"formation_energy_with_its_atom_put_in_its_element_eV": 0.08, "the_same_with_no_atom_moved_eV": 0.56, "element_as": "fcc Al (space group Fm-3m)", "change_of_net_moment_muB": 0.0}, "structure": {"cell": {"a": 8.677, "b": 7.371, "c": 6.412}, "sites": [["Fe", "2a", 0, 0, 0], ["Co", "2b", 0.5, 0, 0.0762], ["Al", "4c", 0.1515, 0, 0.6866], ["Al", "4c", 0.3481, 0, 0.392], ["Al", "4d", 0, 0.1808, 0.3318], ["Al", "4e", 0.5, 0.1816, 0.745], ["Al", "8f", 0.2499, 0.1779, 0.0378]], "relaxed_in": "r²SCAN", "starting_structure": "a guess, made by putting other elements into another crystal's structure, and relaxing or resizing it with learned potentials"}, "ground_state": {"method": "r²SCAN", "program": "dft", "energy_above_hull_meV_per_atom": 31, "magnetic_order": "none"}, "notes_on_the_results": {"notes": ["Of the sites that DFT relaxed, the cheapest is Al2.", "Relaxing moves the nearest atoms: 1 Co by 0.06 Å outwards; 8 Al by 0.01 to 0.28 Å inwards.", "A learned potential (PET-OMat) gave DFT its first guesses, and found no other low minimum by pushing the atoms around this vacancy. Also relaxed: Al1, 0.11 eV higher (its largest move is Al's 0.33 Å); Al4, 0.60 eV higher (its largest move is Al's 0.28 Å); Al5, 0.68 eV higher (its largest move is Al's 0.25 Å); Al3, 0.90 eV higher. Part of that comparison is only on the relaxation's coarser k-points.", "The crystal lies above a mixture that has elemental Al, so Al's chemical potential in it may be above the element's, which would raise the energy by as much."]}, "run_times": {"this_property": ["The learned potential PET-OMat, relaxations of a supercell with a vacancy (55 atoms, 5 defect positions): 58 s on 16 vCPUs (AMD EPYC).", "r²SCAN relaxation in a fixed cell, 7 runs (3×3×3 k-mesh): from 25 s to 68 s (both of those: 55 atoms, 5 steps) on 16 vCPUs, summing to 4.5 min.", "r²SCAN single point, 20 runs: from 16 s (14 atoms, 768 k-points) to 3.4 min (55 atoms, 3×3×3 k-mesh, spin-polarised) on 16 vCPUs, summing to 28 min.", "r²SCAN single point (14 atoms, 108 k-points): 11 s on 4 vCPUs (Intel Xeon).", "Together these used 9.0 vCPU-hours.", "Its runs, timed or not, include those on the perfect crystal, but not any shared ones behind its element's energy."]}}